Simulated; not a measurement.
{"formula": "Sr2ErReO6", "space_group": "Fm-3m", "property": "plasma frequency and Fermi velocity", "method": {"name": "r²SCAN", "program": "Our DFT code and BoltzTraP2 26.3.1", "known_error": "In our tests on 28 metals, its plasma frequencies missed the measured ones by 13% in the median and were mostly too high, most of all in the magnets Fe and FeSn, at 1.7 and 2.6 times the measured."}, "notes": ["BoltzTraP2 interpolated the bands from 145 irreducible k-points. The sums over the Fermi surface are at 300 K, without spin–orbit coupling. The plasma frequency is Drude's, unscreened. All electrons are taken to have one mean free path λ, which isn't calculated. Correlations that make electrons heavier are left out.", "These are the figures of the magnetic order that is given, and can change much with that order.", "The remaining notes are on the crystal's structure and ground state.", "Er is calculated as trivalent, with its 4f electrons held in the core, so their moment and levels are left out. Its PAW file is pslibrary's, regenerated with an added f projector that was set by agreement with VASP.", "Without a U, r²SCAN can turn an insulating oxide or halide with moments into a metal.", "The ground state's values with spin–orbit coupling are our DFT code's without it, plus the changes that VASP finds in r²SCAN, since our DFT code can't add it with our PAW files that hold 4f electrons in the core.", "The magnetic orders were compared without spin–orbit coupling, which is strong on Re, and can change which is lowest.", "r²SCAN can give a metal moments that are too large, or that the real one lacks, and can choose the wrong order."], "caution": "The crystal's structure or ground state is in some doubt; see the notes after the results.", "values": {"plasma_frequency_eV": 2.05, "rms_fermi_velocity_1e5_m_per_s": 2.65, "resistivity_times_mean_free_path_1e-16_ohm_m2": 32.3, "spin_polarisation_of_current_percent": 100}, "structure": {"cell": {"a": 8.225}, "sites": [["Sr", "8c", 0.25, 0.25, 0.25], ["Er", "4a", 0, 0, 0], ["Re", "4b", 0.5, 0.5, 0.5], ["O", "24e", 0.2632, 0, 0]], "relaxed_in": "r²SCAN", "starting_structure": "a calculated one from the Materials Project"}, "ground_state": {"method": "r²SCAN", "program": "our DFT code", "energy_above_hull_meV_per_atom": 44, "magnetic_order_without_4f_moments": "ferromagnetic", "kind_of_order_is_decided_in_this_method": false}, "notes_on_the_results": {"notes": ["The mean plasma frequency is 2.05 eV for the majority spin and 0.00 eV for the minority spin, which add in squares. In these sums the two spins have 0.32 and 0.00 states per eV and atom. With one relaxation time, the current's spin polarisation is 100%, in favour of the majority spin.", "The remaining notes are on the crystal's structure and ground state.", "The magnetic order is undecided, since the lowest states are too close to rank with confidence.", "The Re ions lie on a symmetry axis and, by a rough count from the net moment, may have their d level partly filled. Uniform strains that split it led to no clearly lower state, but no run started from a Jahn–Teller distortion that alternates from ion to ion. So r²SCAN could have missed a gap that needs such a distortion, or an order of the orbitals or charges.", "Spin–orbit coupling takes the ground state's density of states at the Fermi level from 0.33 to 0.21 per eV per atom."]}, "run_times": {"this_property": ["Our DFT code, r²SCAN single point with band energies (10 atoms, 9×9×9 k-mesh, bands at 29 k-points, spin-polarised): 10 s on 4 vCPUs (AMD EPYC).", "Our DFT code, r²SCAN single point with band energies, 4 runs (10 atoms, 9×9×9 k-mesh, spin-polarised): from 10 s (bands at 72 k-points) to 21 s (bands at 320 k-points) on 16 vCPUs (AMD EPYC), summing to 61 s.", "BoltzTraP2, band interpolation and Boltzmann transport, 3 runs (10 atoms, 3 bands): from 3 s (29 irreducible k-points) to 4 s (145 irreducible k-points) on 4 vCPUs (AMD EPYC), summing to 10 s.", "Together these used 18 vCPU-minutes."]}}